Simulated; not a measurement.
{"property": "XPS core-level shifts at a defect", "host": "monoclinic ZrO₂", "formula": "ZrO2", "space_group": "P2_1/c", "defect": "Mg on a site of Zr next to an interstitial H", "symbol": "Mg_Zr–H_i(-1)", "charge": -1, "series": ["Core-level shifts of Mg in monoclinic ZrO₂", "Core-level shifts of the host's atoms around a guest on a site of Zr next to an interstitial H in monoclinic ZrO₂"], "method": "Every value is calculated by DFT, and not measured, in the plane-wave PAW program VASP 6.6.1. The cell has 144 sites, on a lattice from r²SCAN in our DFT code, with one mean-value k-point, a cutoff of 410 eV and the PAW files H, Mg_GW, O and Zr_sv. The start is the lowest state of this charge in an earlier search of many sites, shapes and spins, in r²SCAN and HSE06. Its relaxation is in the meta-GGA r²SCAN, as a closed shell. That state's bonds, charges and core levels are used to choose at most three atoms, within 5.5 Å of the defect. On that structure, r²SCAN, the screened hybrid HSE06 and the GGA PBEsol give each one's binding energy as the difference of two total energies (ΔSCF), without and with a whole core hole. Its electron leaves the cell, the valence electrons relax, and the atoms and the other core electrons are held. The hole has no spin, and there is no spin–orbit coupling. Such an energy holds a constant of the PAW file, so only its shift is given, from a reference in the same supercell. Our own code aligns each cell with the perfect one by its far atoms' core levels, and takes out the potential of a charged defect's images, as Kumagai and Oba's point charges (Phys. Rev. B 89, 195205) in the crystal's calculated static permittivity. Bader charges are from critic2, with the smooth valence density summed in the whole density's basins, so they can differ from all-electron ones. The warm-ups start from neutral atoms' density, which in a charged cell draws a harmless warning from VASP's mixer (BRMIX).", "definitions": "A positive shift is to a higher binding energy. It's that between two peaks of one sample, with one Fermi level, in the limit of few defects. A defect that moves the Fermi level also moves all the peaks together, which isn't counted. A charged defect's own potential is counted, with no screening by free carriers or by a nearby defect of the other sign. The initial-state part is from the Kohn–Sham core level in the ground state, and the screening part is the rest, which is negative where the electrons screen the hole better than at the reference. The final state is the one that an SCF with a closed shell reached, and there are no satellites, widths or intensities. Few atoms lie beside a dilute defect, so a shift doesn't show that its peak could be seen. A small v is a vacancy.", "lab_check": "This method missed its lab check, whose mark was a mean miss of 25%. On 36 shifts of a host's atom with one or two known bonds changed, r²SCAN's mean miss was 0.63 eV, or 56% of the measured shifts' mean size (59% in HSE06 and 52% in PBEsol). Of the 34 that were measured at 0.3 eV or more, it gave 33 the right sign and 1 almost no shift, but it gave the smaller shift of Si–H in silicon the wrong sign. All are lines of O, C, Si, Ge or As, so no metal's line was checked, and none was measured at a lone defect in a bulk crystal. They are of the same bond at a surface, at an interface or in a film, where its strain, screening and charge differ. Our shift was too large in 13 of the 14 where our defect was charged (mostly O–H), and too small in 15 of the 22 where it was neutral. On 6 shifts between two forms of a guest, mostly in heavily doped or implanted samples, r²SCAN's mean miss was 2.55 eV (89%), with every sign right. Most of that miss is from two shifts in SiO₂ between forms of opposite charge, which it made about 2.5 times too large.", "known_error": "In our tests in r²SCAN, a cell about twice as large moved 35 shifts at 16 charged defects by a mean 0.02 eV (1.5% of their mean size) and at most 0.08, and 12 shifts at 6 neutral ones by a mean 0.04 eV (6%) and at most 0.15, at a deep defect in silicon. A cutoff of 600 eV with harder PAW files for the light elements moved 20 shifts by a mean 0.01 eV (0.7%). Like atoms' core levels in the perfect cells differ by up to 0.04 eV, and mostly by under 0.01, so a shift of under 0.1 eV means little. Searching 61 defects again, with three times the random moves, found a lower state at 7 of their 183 stable charges (4%).", "notes": ["H has no core level.", "In our test on one pair of gas molecules, the frozen core of this PAW file for Mg made the Mg 2p shift 13% larger than all-electron ΔSCF's in PySCF."], "lines": [{"line": "Mg 2p", "atom": "Mg2", "which": "the defect's own Mg", "neighbours_in_r²SCAN": "7 O at 2.07 to 2.54 Å and 1 H at 2.11 Å", "Bader_charge_in_r²SCAN_e": 1.71, "against": "the line of Mg_Zr(-2) in the same crystal", "shift_eV": {"r²SCAN": 0.29, "HSE06": 0.31, "PBEsol": 0.27}, "agreement_between_methods": "The three methods agree on the sign. They span 0.04 eV, or 14% of their mean size.", "parts_in_r²SCAN_eV": {"initial_state": 0.32, "screening": -0.03}, "alignment_and_images_included_in_r²SCAN_eV": 0.17, "reference_sites_in_r²SCAN": [{"neighbours": "7 O at 2.02 to 2.52 Å", "Bader_charge_e": 1.71}]}, {"line": "O 1s", "atom": "O3", "which": "an O that is bonded to H, and is on or near a site of its own, 1.0 Å from the nearest part of the defect", "neighbours_in_r²SCAN": "1 H at 0.99 Å, 2 Zr at 2.16 to 2.26 Å, 1 Mg at 2.24 Å and 1 O at 2.62 Å", "Bader_charge_in_r²SCAN_e": -1.39, "against": "the line of O on the same kind of site in the perfect crystal", "shift_eV": {"r²SCAN": 1.34, "HSE06": 1.34, "PBEsol": 1.2}, "shift_from_the_mean_line_of_all_its_sites_eV": {"r²SCAN": 1.12, "HSE06": 1.09, "PBEsol": 0.98}, "agreement_between_methods": "The three methods agree on the sign. They span 0.14 eV, or 11% of their mean size.", "parts_in_r²SCAN_eV": {"initial_state": 0.57, "screening": 0.77}, "alignment_and_images_included_in_r²SCAN_eV": -0.25, "reference_sites_in_r²SCAN": [{"share": 0.5, "neighbours": "4 Zr at 2.15 to 2.27 Å", "Bader_charge_e": -1.36, "shift_from_the_mean_eV": 0.22}, {"is_this_atom's": true, "share": 0.5, "neighbours": "3 Zr at 2.05 to 2.16 Å", "Bader_charge_e": -1.3, "shift_from_the_mean_eV": -0.22}]}, {"line": "O 1s", "atom": "O7", "which": "of the O at and around the defect, the one with the largest initial-state shift, which is on or near a site of its own, 2.1 Å from the nearest part of the defect", "neighbours_in_r²SCAN": "3 Zr at 2.10 to 2.24 Å and 1 Mg at 2.14 Å", "Bader_charge_in_r²SCAN_e": -1.39, "against": "the line of O on the same kind of site in the perfect crystal", "shift_eV": {"r²SCAN": -0.56, "HSE06": -0.61, "PBEsol": -0.55}, "shift_from_the_mean_line_of_all_its_sites_eV": {"r²SCAN": -0.34, "HSE06": -0.36, "PBEsol": -0.33}, "agreement_between_methods": "The three methods agree on the sign. They span 0.06 eV, or 10% of their mean size.", "parts_in_r²SCAN_eV": {"initial_state": -0.64, "screening": 0.08}, "alignment_and_images_included_in_r²SCAN_eV": -0.24, "reference_sites_in_r²SCAN": [{"is_this_atom's": true, "share": 0.5, "neighbours": "4 Zr at 2.15 to 2.27 Å", "Bader_charge_e": -1.36, "shift_from_the_mean_eV": 0.22}, {"share": 0.5, "neighbours": "3 Zr at 2.05 to 2.16 Å", "Bader_charge_e": -1.3, "shift_from_the_mean_eV": -0.22}]}], "structure_in_r²SCAN": {"shape": "One H lies between the sites, with 1 O at 0.99 Å. One Mg lies on a 7-fold site of Zr, with 7 O at 2.07 to 2.54 Å and 1 H at 2.11 Å. Those two atoms are 2.11 Å apart.", "largest_force_eV_per_Å": 0.03, "triplet_above_the_closed_shell_at_this_structure_and_k_point_eV": 4.26, "nearest_and_most_shifted_atoms": {"columns": "atom, x, y and z (Å from the defect's middle), Bader charge (e), and initial-state shift (eV; Mg 2p, O 1s and Zr 3d) from its own site in the perfect crystal, or for one of the defect's own atoms from its reference", "rows": ["H1 0.912 -0.320 -0.421 +0.65 –", "Mg2 -0.912 0.320 0.422 +1.71 +0.32", "O3 0.460 -1.200 -0.476 -1.39 +0.57", "O4 0.970 1.186 0.474 -1.34 -0.50", "O5 -1.949 1.777 1.485 -1.38 -0.41", "O6 -0.059 -0.486 2.205 -1.31 -0.58", "O7 -2.428 -0.940 1.246 -1.39 -0.64", "O8 -1.511 1.651 -1.175 -1.38 -0.59", "Zr9 2.164 -2.501 -0.177 +2.64 -0.09", "O10 -1.989 -0.964 -1.482 -1.34 -0.57", "O11 3.197 -0.890 -1.415 -1.37 -0.10", "O12 2.784 -0.985 1.213 -1.36 -0.10", "O13 0.830 -0.513 -3.123 -1.30 -0.12", "Zr14 -0.408 -1.982 -2.409 +2.66 -0.10", "O15 1.352 2.107 -2.111 -1.30 -0.15", "Zr16 2.551 0.607 -2.836 +2.65 -0.12", "Zr17 -1.235 -1.968 2.839 +2.65 -0.33"]}, "references": {"Mg_Zr(-2)": "One Mg lies on a 7-fold site of Zr, with 7 O at 2.02 to 2.52 Å."}, "primitive_cell_Å": ["5.1534 0.0000 -0.0098", "0.0000 5.2249 0.0000", "-0.8617 0.0000 5.2606"], "supercell_matrix": [[-1, -2, -1], [1, -2, 1], [-2, 1, 1]], "nearest_image_Å": 12.5}, "run_times": ["r²SCAN relaxation in VASP, with core levels and a triplet's single point, 2 runs (144 to 145 atoms): 619 to 1,325 s each on 16 vCPUs (AMD EPYC).", "r²SCAN relaxation of the perfect cell in VASP, with core levels and Bader charges (144 atoms): 405 s on 16 vCPUs (AMD EPYC).", "r²SCAN single point in VASP, and its Bader charges in critic2, 3 runs (144 to 145 atoms): 195 to 312 s each on 16 vCPUs (AMD EPYC, Intel Xeon).", "r²SCAN single points without a core hole and with each, in VASP, from a semilocal warm-up, 3 runs (144 to 145 atoms): 358 to 837 s each on 16 vCPUs (AMD EPYC).", "HSE06 single point without a core hole, in VASP, from a semilocal warm-up, 3 runs (144 to 145 atoms): 740 to 1,351 s each on 16 vCPUs (AMD EPYC).", "HSE06 single point with a core hole, in VASP, from a semilocal warm-up, 6 runs (144 to 145 atoms): 868 to 1,462 s each on 16 vCPUs (AMD EPYC).", "PBEsol single points without a core hole and with each, in VASP, from a semilocal warm-up, 3 runs (144 to 145 atoms): 213 to 658 s each on 16 vCPUs (AMD EPYC, Intel Xeon).", "PBEsol single point without a core hole, in VASP, from a semilocal warm-up (144 atoms): 140 s on 16 vCPUs (AMD EPYC)."]}